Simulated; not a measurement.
{"formula": "Rb3PaO4", "space_group": "Cmmm", "property": "relaxed structure and formation energy", "method": {"name": "r²SCAN", "program": "dft", "known_error": "On compounds of Pa to Cm in our tests, with or without rVV10, it missed over 50 measured formation enthalpies by 0.07 to 0.08 eV per atom and 147 volumes by 2.2% on average. Its competing phases and elements may have used any of our builds. Put on one zero, their energies agreed within 0.13 meV per atom in nine of ten, but about one magnetic run in fifty ended in another state."}, "notes": ["A learned potential took the relaxation's first steps, and DFT finished it. No distortion of lower symmetry was looked for, except any that an order of spins or orbitals brings, so the crystal may be unstable against one.", "The values with spin–orbit coupling rest on a further run, with no atom moved. All the others leave it out. With Pa to Cm we haven't tested the coupling's effect on the formation energy against measurement, and it can differ much between functionals and between programs.", "The hull is built from a list of measured and predicted phases of these elements, in the same method. Most of those were relaxed by a learned potential and then loosely by DFT, which in a few left the potential's cell as it was.", "In our tests the cohesive energies of Th to Cm missed by up to 1 eV per atom.", "A label such as Rb1 counts that element's sites, in the structure's order.", "The formation energy is relative to bcc Rb, tetragonal Pa and O₂ molecules.", "Few compounds of Pa have been made, so a missing competing phase is likelier than usual.", "Protactinium has no stable isotope, so this crystal is radioactive.", "Where empty 5f levels set the gap, that in r²SCAN can be far narrower than a hybrid functional's, and we haven't tested it against measurement.", "With spin–orbit coupling a gap in r²SCAN is usually too narrow, so it needn't be nearer the real one than the gap without."], "values": {"formation_energy_eV_per_atom": -2.588, "energy_above_hull_meV_per_atom": 36, "cohesive_energy_eV_per_atom": 5.09, "band_gap_eV": 2.92, "gap_is_direct": true, "least_direct_gap_eV": 2.92, "density_g_per_cm3": 5.62, "volume_Å3_per_atom": 20.37, "magnetic_order": "none", "formation_energy_with_spin_orbit_eV_per_atom": -2.599, "band_gap_with_spin_orbit_eV": 2.8, "least_direct_gap_with_spin_orbit_eV": 2.8, "dimensions_of_bonding": 3, "is_polar": false, "nearest_neighbours_Å": {"Pa–O": 2.03, "Rb–O": 2.79}, "neighbours": {"Rb1": "4 O at 2.99 Å [RbO₄ square, angles 76 to 104°]", "Rb2": "6 O (4 at 2.79 and 2 at 2.94 Å)", "Pa": "6 O (2 at 2.03 and 4 at 2.35 Å, the nearest two 180° apart) [PaO₆ octahedron, uneven bonds, angles 77 to 103°]", "O1": "2 Pa at 2.35 Å (103° apart) and 4 Rb (2 at 2.94 and 2 at 2.99 Å)", "O2": "1 Pa at 2.03 Å and 4 Rb at 2.79 Å"}, "shortest_distances_of_other_pairs_Å": {"Rb–Rb": 3.67, "Pa–Pa": 3.67, "Rb–Pa": 3.83}, "lowest_mixture_of_other_formulas": [{"formula": "Rb5PaO5", "space_group": "C2/c", "share_of_atoms": 0.688, "formation_energy_eV_per_atom": -2.203, "structure_is_by_analogy": true}, {"formula": "RbPaO3", "space_group": "Pm-3m", "share_of_atoms": 0.312, "formation_energy_eV_per_atom": -3.357, "structure_is_from": "the Materials Project"}], "energy_above_that_mixture_meV_per_atom": -24}, "structure": {"cell": {"a": 7.66, "b": 11.605, "c": 3.668}, "sites": [["Rb", "2a", 0, 0, 0], ["Rb", "4f", 0.25, 0.25, 0.5], ["Pa", "2b", 0.5, 0, 0], ["O", "4h", 0.3088, 0, 0.5], ["O", "4i", 0, 0.3253, 0]], "relaxed_in": "r²SCAN", "before_relaxation": {"source": "a calculated one from the Alexandria database", "space_group": "Cmmm", "cell": {"a": 7.701, "b": 11.809, "c": 3.697}, "sites": [["Rb", "2a", 0, 0, 0], ["Rb", "4f", 0.25, 0.25, 0.5], ["Pa", "2b", 0.5, 0, 0], ["O", "4h", 0.3094, 0, 0.5], ["O", "4i", 0, 0.327, 0]]}}, "notes_on_the_results": {"notes": ["Through its 6 O, Pa shares edges with 2 Pa. That count leaves out Rb.", "The crystal lies 36 meV per atom above another structure of this formula, one built by analogy with a form of Rb₃PuO₄, in space group P2/c. That structure has a formation energy of −2.624 eV per atom and 20.5 Å³ per atom, and is listed with 16 atoms in its primitive cell. On its own mesh of k-points, that structure's gap is 3.6 eV in r²SCAN.", "The relaxed crystal is itself among the listed phases, one from Alexandria.", "No moments survive from a start with parallel spins.", "The band gap is direct, at Γ."]}, "run_times": {"relaxation_and_ground_state": ["The learned potential PET-MAD, first guess at the structure, which DFT may not use (8 atoms): 11 s on 4 vCPUs (AMD EPYC).", "r²SCAN single point, 3 runs (8 atoms): from 7 s (40 k-points) to 17 s (250 k-points) on 4 vCPUs (Intel Xeon), summing to 37 s.", "r²SCAN relaxation (8 atoms, 72 k-points, 5 steps): 15 s on 4 vCPUs (Intel Xeon).", "r²SCAN single point with band energies, 2 runs (8 atoms, 54 k-points): 10 s (bands at 4 k-points) and 15 s (bands at 81 k-points) on 4 vCPUs (Intel Xeon).", "r²SCAN+SOC single point with band energies (8 atoms, 40 k-points, bands at 10 k-points): 15 s on 4 vCPUs (Intel Xeon).", "r²SCAN+SOC single point with band energies (8 atoms, 40 k-points, with a search for the band edges over many further k-points): 23 s on 16 vCPUs (Intel Xeon).", "Together these used 13 vCPU-minutes."]}}